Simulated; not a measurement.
{"formula": "NaSbF6", "space_group": "Fm-3m", "property": "spin–orbit splittings at the band edges", "method": {"name": "r²SCAN with spin–orbit coupling", "program": "dft", "known_error": "In our tests on 11 semiconductors with no atom heavier than tellurium, r²SCAN's split-off energies were typically 5% under the measured ones (in Carrier and Wei, arXiv:cond-mat/0403409), while its gaps are usually too narrow, and its spin splittings have had only one test against measurement (Sakano et al., arXiv:1205.3005)."}, "notes": ["The bands, and so the gap, were made self-consistent with spin–orbit coupling, with no atom moved.", "The crystal has an inversion, which with time reversal keeps every level twofold, so no band's spins are split.", "The remaining notes are on the crystal's structure and ground state.", "A real form can lie above another if it is made at high pressure or temperature. DFT can also misrank two forms, as r²SCAN puts rutile above anatase, and hcp Co above bcc.", "The gap of a halide in r²SCAN is typically 25 to 35% too narrow, by our tests."], "caution": "The crystal's structure or ground state is in some doubt; see the notes after the results.", "structure": {"cell": {"a": 8.315}, "sites": [["Na", "4a", 0, 0, 0], ["Sb", "4b", 0.5, 0.5, 0.5], ["F", "24e", 0.2726, 0, 0]], "relaxed_in": "r²SCAN", "starting_structure": "a calculated one from the Materials Project"}, "values": {"r²SCAN_gap_without_the_coupling_eV": 6.26, "r²SCAN_gap_with_the_coupling_eV": 6.25, "valence_top_at": "Γ", "conduction_bottom_at": "Γ", "valence_split_off_energy_eV": 0.033, "valence_spin_splitting_meV": 0, "valence_spin_splitting_coefficient_α_eV_Å": 0, "conduction_spin_splitting_meV": 0, "conduction_spin_splitting_coefficient_α_eV_Å": 0}, "ground_state": {"method": "r²SCAN", "program": "dft", "energy_above_hull_meV_per_atom": 7, "magnetic_order": "none"}, "notes_on_the_results": {"notes": ["Without the coupling, the valence edge at Γ is a threefold level. With it, the edge there is fourfold, counting spins, and a twofold level lies 33 meV lower, which is the split-off energy.", "Without the coupling, the conduction edge isn't a threefold level that lies clear of the other bands, so it gets no split-off energy.", "The remaining notes are on the crystal's structure and ground state.", "The crystal lies 7 meV per atom above another structure of this formula, one built by analogy with a form of NaBiF₆, in space group R-3."]}, "run_times": {"this_property": ["r²SCAN+SOC single point with band energies (8 atoms, 4×4×4 k-mesh, with a search for the band edges over many further k-points): 4 s on 16 vCPUs (AMD EPYC)."]}}